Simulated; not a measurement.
{"material": "YGa₆ on AlGaN₂(10-10)", "family": "contacts to nitride semiconductors", "design": {"semiconductor": "AlGaN2", "face": "(10-10)", "contact": "YGa6"}, "name": "YGa₆ on AlGaN₂(10-10)", "semiconductor": "AlGaN2", "semiconductor_face": "(10-10)", "contact": "YGa6", "contact_structure": "relaxed from COD 1523759", "contact_space_group": "P4/nbm", "spin": "none, so any magnetic order is left out", "terminating_element": null, "segregated_element": null, "method": "Periodic cells of alternating semiconductor and contact, each with two interfaces and its own orientation of the contact, which takes the strain. The learned potential PET-MAD chose each cell's endings and arrangement. Our DFT code then relaxed all but the semiconductor's middle in r²SCAN (PAW, 480 eV). That build's own runs of the bulk crystals set its energies and levels against tables of the crystals' lattices, energies of formation and HSE06 band edges. Those tables and the comparison with measurements were made beforehand, with older builds of our DFT code. The potential searched each cell twice, on slabs with 6 and with 12 Å of the contact, and the first structure was kept unless the second was over 0.02 J/m² lower by that potential. A barrier joins r²SCAN's Fermi level to the bulk's HSE06 band edges through the electrostatic potential in that middle, with spin–orbit coupling in the valence edge. It is the named face's, and the interface energy is the mean of that face's and the opposite one's. The interface energy is against the bulk semiconductor and the strained contact, whose strain energy is the learned potential's, at the chemical potentials given, which are in the middle of any range that is left free, and against the pure element for any added atoms. That with no reservoir has each cell at the potentials that favour it least, of those that the two crystals allow with the difference between the two mixed elements held as given. A relaxation has settled once its forces are under 0.12 eV/Å and the next step promises under 0.03 eV, or once they are under 0.35 eV/Å and two steps have gained under 0.03 eV.", "check_against_measurements": {"summary": "This method failed its comparison with measurements on such contacts. Against published electron barriers of 13 contacts on GaN and AlN, it was 1.16 eV off (root mean square), though studies of n-type and p-type layers differ by more than that among themselves. Within one study, the difference between two contacts was 1.00 eV off, which is worse than the 0.42 eV of predicting none. AlGaN₂, BN, most compounds and interface energies are unchecked. That comparison came before the search was made to favour stoichiometric faces, and a rerun of most of its cases was still worse than predicting none. The calculated gaps of GaN and AlN are 3.15 and 5.61 eV, against a measured 3.43 (Liu et al., MRS Proceedings) and 6.02 (Physical Review B 82, 075208, 2010). So these values are this method's, and aren't known to be a real contact's.", "properties": {}}, "notes": ["this face is nonpolar, but the ordered crystal's two sides differ, so the barrier is one side's, and is rough, as the potential's slope in the semiconductor's middle is followed in a straight line to the face", "every interface is clean and at 0 K; the search lets the outer 3 to 4 Å of each crystal mix, which for a reactive metal can take up most or all of the contact, as that may be only 11 Å thick", "the search is short and can miss the lowest arrangement, and the barriers have no image lowering or band bending", "the k-mesh is shifted to leave out the zone's centre, so states at a band's very edge aren't sampled; a negative barrier means that the Fermi level lies in the band, and its size is rough", "VASP supplied the band edges' small steps from the k-mesh to the true extrema, and the spin–orbit shift", "the two mixed elements' chemical potentials differ as the energies of formation of AlN and GaN do, or as nearly as the contact allows", "in choosing the cells, any more or less N than a stoichiometric face has was priced at whichever end of the semiconductor's range of chemical potentials favours it least", "AlGaN₂ is an ordered crystal, which stands for the alloy with equal parts"], "electron_barrier_eV": 1.52, "hole_barrier_eV": 2.66, "hse06_band_gap_eV": 4.18, "interface_energy_J_per_m2": 1.13, "interface_energy_with_no_reservoir_J_per_m2": 1.51, "values_are": "means over the cells", "cells_without_a_result": 0, "barrier_standard_error_eV": 0.29, "barrier_standard_error_is": "from these cells' scatter", "chemical_potentials_against_the_elements_eV": {"Al": -2.16, "Ga": -0.2, "N": -1.09, "Y": -1.23}, "cells": [{"contact_face": "(101)", "contact_strains_percent": [6.6, 6.1], "area_angstrom2": 64.1, "formula": "Al32Ga75N68Y9", "electron_barrier_eV": 1.23, "hole_barrier_eV": 2.95, "interface_energy_J_per_m2": 1.13, "rough_electron_barrier_at_the_opposite_face_eV": 2.17, "k_mesh": [4, 4, 1], "largest_force_eV_per_angstrom": 0.089, "relaxation_settled": true, "thickest_mixed_layer_angstrom": 0.0, "contact_atoms": 48, "contact_atoms_over_3.6_angstrom_from_the_semiconductors": 33, "structure_from_the_learned_potential": {"lattice_angstrom": [[6.291, 0.0, 0.0], [0.0, 10.195, 0.0], [2.927, -2.402, 38.917]], "species": ["Ga", "Ga", "Ga", "Y", "Ga", "Ga", "Ga", "Ga", "Ga", "Ga", "Y", "Y", "Ga", "Ga", "Ga", "Ga", "Ga", "Ga", "N", "N", "N", "N", "N", "N", "Al", "Al", "Al", "N", "Al", "N", "N", "Ga", "N", "N", "N", "Ga", "Ga", "Ga", "Al", "N", "Al", "N", "Al", "N", "Al", "N", "Ga", "N", "Ga", "N", "Ga", "N", "Ga", "N", "Al", "N", "Al", "N", "Al", "N", "Al", "N", "Ga", "N", "Ga", "N", "Ga", "N", "Ga", "N", "Al", "N", "Al", "N", "Al", "N", "Al", "N", "Ga", "N", "Ga", "N", "Ga", "N", "Ga", "N", "Al", "N", "Al", "N", "Al", "N", "Al", "N", "Ga", "N", "Ga", "N", "Ga", "N", "Ga", "N", "Al", "N", "Al", "N", "Al", "N", "Al", "N", "Ga", "N", "Ga", "N", "Ga", "N", "Ga", "N", "Al", "Al", "Al", "Al", "N", "N", "N", "N", "N", "N", "N", "N", "Ga", "Ga", "Ga", "Ga", "Al", "Al", "Al", "Al", "N", "N", "N", "N", "N", "N", "N", "N", "Ga", "Ga", "Ga", "Ga", "Y", "Ga", "Ga", "Y", "Ga", "Ga", "Ga", "Y", "Ga", "Ga", "Ga", "Ga", "Ga", "Ga", "Ga", "Ga", "Y", "Ga", "Ga", "Ga", "Ga", "Ga", "Ga", "Y", "Ga", "Ga", "Ga", "Ga", "Ga", "Ga", "Y", "Ga", "Ga", "Ga"], "cartesian_positions_angstrom": [[3.256, 3.765, -15.055], [4.983, 5.773, -15.404], [2.478, 6.554, -14.679], [0.22, 2.773, -14.536], [4.837, 10.039, -14.45], [2.17, 10.231, -14.184], [3.668, 2.04, -13.264], [0.339, 5.762, -13.559], [5.026, 7.74, -13.346], [2.575, 8.24, -12.604], [3.113, 5.109, -11.887], [0.032, 10.124, -11.743], [3.166, 0.233, -11.378], [0.018, 4.744, -11.285], [5.029, 7.574, -10.496], [4.612, 2.639, -10.49], [1.363, 7.571, -10.479], [1.695, 2.657, -10.488], [4.738, 0.686, -10.368], [4.752, 5.656, -10.428], [1.606, 0.709, -10.366], [1.539, 5.644, -10.374], [4.709, 8.308, -8.699], [1.569, 8.319, -8.682], [4.719, 10.212, -8.607], [1.582, 10.226, -8.609], [4.713, 5.113, -8.607], [4.713, 3.223, -8.627], [1.575, 5.102, -8.58], [1.577, 3.216, -8.616], [0.002, 0.577, -7.712], [3.144, 7.646, -7.755], [3.152, 0.575, -7.698], [6.285, 5.692, -7.702], [3.148, 5.692, -7.71], [6.29, 2.539, -7.729], [6.288, 7.652, -7.718], [3.147, 2.536, -7.707], [3.147, 0.003, -5.887], [3.145, 8.304, -5.928], [3.148, 5.112, -5.891], [3.146, 3.215, -5.904], [0.001, 0.014, -5.891], [-0.002, 8.315, -5.914], [-0.002, 5.105, -5.889], [-0.001, 3.209, -5.913], [1.573, 7.647, -4.994], [1.573, 5.681, -4.994], [1.573, 2.55, -4.994], [1.573, 0.584, -4.994], [4.718, 7.647, -4.994], [4.718, 5.681, -4.994], [4.718, 2.55, -4.994], [4.718, 0.584, -4.994], [4.718, 0.012, -3.178], [4.718, 8.314, -3.178], [4.718, 5.109, -3.178], [4.718, 3.217, -3.178], [1.573, 0.012, -3.178], [1.573, 8.314, -3.178], [1.573, 5.109, -3.178], [1.573, 3.217, -3.178], [3.145, 7.647, -2.27], [3.145, 5.681, -2.27], [3.145, 2.55, -2.27], [3.145, 0.584, -2.27], [0.0, 7.647, -2.27], [0.0, 5.681, -2.27], [0.0, 2.55, -2.27], [0.0, 0.584, -2.27], [0.0, 0.012, -0.454], [0.0, 8.314, -0.454], [0.0, 5.109, -0.454], [0.0, 3.217, -0.454], [3.145, 0.012, -0.454], [3.145, 8.314, -0.454], [3.145, 5.109, -0.454], [3.145, 3.217, -0.454], [4.718, 7.647, 0.454], [4.718, 5.681, 0.454], [4.718, 2.55, 0.454], [4.718, 0.584, 0.454], [1.573, 7.647, 0.454], [1.573, 5.681, 0.454], [1.573, 2.55, 0.454], [1.573, 0.584, 0.454], [1.573, 0.012, 2.27], [1.573, 8.314, 2.27], [1.573, 5.109, 2.27], [1.573, 3.217, 2.27], [4.718, 0.012, 2.27], [4.718, 8.314, 2.27], [4.718, 5.109, 2.27], [4.718, 3.217, 2.27], [0.0, 7.647, 3.178], [0.0, 5.681, 3.178], [0.0, 2.55, 3.178], [0.0, 0.584, 3.178], [3.145, 7.647, 3.178], [3.145, 5.681, 3.178], [3.145, 2.55, 3.178], [3.145, 0.584, 3.178], [3.145, 0.012, 4.994], [3.145, 8.314, 4.994], [3.145, 5.109, 4.994], [3.145, 3.217, 4.994], [0.0, 0.012, 4.994], [0.0, 8.314, 4.994], [0.0, 5.109, 4.994], [0.0, 3.217, 4.994], [1.574, 7.645, 5.897], [1.572, 5.683, 5.915], [1.573, 2.558, 5.894], [1.57, 0.591, 5.891], [4.717, 7.645, 5.896], [4.718, 5.683, 5.914], [4.718, 2.557, 5.893], [4.72, 0.591, 5.89], [4.726, 10.201, 7.667], [1.566, 10.202, 7.668], [4.723, 5.112, 7.716], [1.57, 5.112, 7.718], [4.715, 8.311, 7.744], [4.718, 3.219, 7.736], [1.573, 3.219, 7.737], [1.575, 8.311, 7.744], [3.145, 0.61, 8.544], [6.29, 0.586, 8.584], [3.147, 5.679, 8.642], [6.29, 5.671, 8.648], [3.146, 2.573, 8.624], [6.29, 7.624, 8.632], [0.0, 2.555, 8.625], [3.146, 7.641, 8.647], [3.147, 10.238, 10.272], [6.291, 10.162, 10.333], [3.149, 5.092, 10.427], [6.29, 5.094, 10.455], [6.29, 8.285, 10.474], [-0.0, 3.196, 10.474], [3.146, 8.36, 10.534], [3.147, 3.181, 10.519], [1.581, 5.683, 11.317], [4.711, 5.685, 11.325], [1.566, 0.539, 11.332], [4.722, 0.54, 11.332], [4.735, 7.644, 11.46], [1.558, 7.639, 11.447], [1.553, 2.526, 11.429], [4.74, 2.529, 11.439], [3.138, 9.832, 12.961], [1.868, 4.98, 13.13], [4.426, 5.012, 13.155], [6.282, 0.37, 13.263], [6.286, 3.291, 13.78], [4.995, 7.903, 14.08], [1.266, 7.883, 14.066], [3.153, 2.904, 15.159], [1.238, 5.806, 15.423], [5.048, 5.878, 15.472], [4.468, 10.097, 15.601], [1.793, 10.042, 15.612], [6.285, 1.87, 15.904], [3.14, 5.551, 16.983], [4.373, 8.287, 17.322], [1.772, 7.98, 17.154], [6.345, 4.441, 17.781], [4.533, 1.627, 17.82], [1.747, 1.602, 17.802], [3.102, 3.742, 18.629], [6.237, 7.733, 18.937], [5.304, 10.335, 19.658], [1.614, 9.814, 19.347], [3.238, 6.778, 19.799], [4.816, 3.607, 20.437], [1.101, 3.036, 20.164], [6.435, 5.841, 20.547], [3.334, 9.604, 21.178], [4.514, 1.621, 21.947], [1.651, 1.309, 21.846], [6.355, 8.704, 21.997], [4.589, 5.541, 22.337], [1.797, 5.678, 22.442], [3.392, 7.802, 22.816]]}, "structure_relaxed_in_r2scan": {"lattice_angstrom": [[6.291, 0.0, 0.0], [0.0, 10.195, 0.0], [2.985, -2.368, 39.05]], "species": ["Ga", "Ga", "Ga", "Y", "Ga", "Ga", "Ga", "Ga", "Ga", "Ga", "Y", "Y", "Ga", "Ga", "Ga", "Ga", "Ga", "Ga", "N", "N", "N", "N", "N", "N", "Al", "Al", "Al", "N", "Al", "N", "N", "Ga", "N", "N", "N", "Ga", "Ga", "Ga", "Al", "N", "Al", "N", "Al", "N", "Al", "N", "Ga", "N", "Ga", "N", "Ga", "N", "Ga", "N", "Al", "N", "Al", "N", "Al", "N", "Al", "N", "Ga", "N", "Ga", "N", "Ga", "N", "Ga", "N", "Al", "N", "Al", "N", "Al", "N", "Al", "N", "Ga", "N", "Ga", "N", "Ga", "N", "Ga", "N", "Al", "N", "Al", "N", "Al", "N", "Al", "N", "Ga", "N", "Ga", "N", "Ga", "N", "Ga", "N", "Al", "N", "Al", "N", "Al", "N", "Al", "N", "Ga", "N", "Ga", "N", "Ga", "N", "Ga", "N", "Al", "Al", "Al", "Al", "N", "N", "N", "N", "N", "N", "N", "N", "Ga", "Ga", "Ga", "Ga", "Al", "Al", "Al", "Al", "N", "N", "N", "N", "N", "N", "N", "N", "Ga", "Ga", "Ga", "Ga", "Y", "Ga", "Ga", "Y", "Ga", "Ga", "Ga", "Y", "Ga", "Ga", "Ga", "Ga", "Ga", "Ga", "Ga", "Ga", "Y", "Ga", "Ga", "Ga", "Ga", "Ga", "Ga", "Y", "Ga", "Ga", "Ga", "Ga", "Ga", "Ga", "Y", "Ga", "Ga", "Ga"], "cartesian_positions_angstrom": [[3.133, 3.874, -15.121], [4.969, 5.801, -15.36], [2.419, 6.605, -14.599], [0.086, 2.746, -14.624], [4.86, 10.091, -14.417], [2.076, 10.136, -14.238], [3.43, 2.025, -13.412], [0.318, 5.652, -13.553], [5.078, 7.714, -13.381], [2.687, 8.304, -12.49], [3.116, 5.124, -11.9], [0.062, 10.045, -11.715], [3.204, 0.334, -11.402], [0.006, 4.744, -11.278], [4.966, 7.578, -10.549], [4.755, 2.66, -10.488], [1.354, 7.549, -10.509], [1.686, 2.685, -10.465], [4.785, 0.719, -10.36], [4.726, 5.658, -10.404], [1.614, 0.743, -10.367], [1.538, 5.634, -10.356], [4.71, 8.315, -8.705], [1.569, 8.32, -8.69], [4.729, 10.219, -8.621], [1.589, 10.228, -8.626], [4.708, 5.121, -8.605], [4.72, 3.23, -8.606], [1.575, 5.109, -8.574], [1.583, 3.225, -8.581], [0.012, 0.58, -7.703], [3.143, 7.654, -7.772], [3.159, 0.579, -7.697], [6.283, 5.7, -7.69], [3.147, 5.702, -7.694], [6.294, 2.54, -7.723], [6.286, 7.658, -7.742], [3.156, 2.538, -7.711], [3.147, 0.002, -5.9], [3.145, 8.304, -5.92], [3.147, 5.113, -5.898], [3.148, 3.216, -5.892], [0.002, 0.01, -5.901], [-0.002, 8.312, -5.911], [-0.002, 5.109, -5.898], [-0.001, 3.212, -5.897], [1.573, 7.647, -4.994], [1.573, 5.681, -4.994], [1.573, 2.55, -4.994], [1.573, 0.584, -4.994], [4.718, 7.647, -4.994], [4.718, 5.681, -4.994], [4.718, 2.55, -4.994], [4.718, 0.584, -4.994], [4.718, 0.012, -3.178], [4.718, 8.314, -3.178], [4.718, 5.109, -3.178], [4.718, 3.217, -3.178], [1.573, 0.012, -3.178], [1.573, 8.314, -3.178], [1.573, 5.109, -3.178], [1.573, 3.217, -3.178], [3.145, 7.647, -2.27], [3.145, 5.681, -2.27], [3.145, 2.55, -2.27], [3.145, 0.584, -2.27], [0.0, 7.647, -2.27], [0.0, 5.681, -2.27], [0.0, 2.55, -2.27], [0.0, 0.584, -2.27], [0.0, 0.012, -0.454], [0.0, 8.314, -0.454], [0.0, 5.109, -0.454], [0.0, 3.217, -0.454], [3.145, 0.012, -0.454], [3.145, 8.314, -0.454], [3.145, 5.109, -0.454], [3.145, 3.217, -0.454], [4.718, 7.647, 0.454], [4.718, 5.681, 0.454], [4.718, 2.55, 0.454], [4.718, 0.584, 0.454], [1.573, 7.647, 0.454], [1.573, 5.681, 0.454], [1.573, 2.55, 0.454], [1.573, 0.584, 0.454], [1.573, 0.012, 2.27], [1.573, 8.314, 2.27], [1.573, 5.109, 2.27], [1.573, 3.217, 2.27], [4.718, 0.012, 2.27], [4.718, 8.314, 2.27], [4.718, 5.109, 2.27], [4.718, 3.217, 2.27], [0.0, 7.647, 3.178], [0.0, 5.681, 3.178], [0.0, 2.55, 3.178], [0.0, 0.584, 3.178], [3.145, 7.647, 3.178], [3.145, 5.681, 3.178], [3.145, 2.55, 3.178], [3.145, 0.584, 3.178], [3.145, 0.012, 4.994], [3.145, 8.314, 4.994], [3.145, 5.109, 4.994], [3.145, 3.217, 4.994], [0.0, 0.012, 4.994], [0.0, 8.314, 4.994], [0.0, 5.109, 4.994], [0.0, 3.217, 4.994], [1.574, 7.645, 5.906], [1.572, 5.684, 5.905], [1.571, 2.556, 5.904], [1.57, 0.591, 5.884], [4.717, 7.645, 5.905], [4.719, 5.684, 5.905], [4.72, 2.556, 5.904], [4.721, 0.591, 5.883], [4.729, 10.199, 7.672], [1.562, 10.199, 7.674], [4.725, 5.111, 7.719], [1.567, 5.111, 7.72], [4.717, 8.305, 7.732], [4.726, 3.217, 7.728], [1.566, 3.217, 7.728], [1.576, 8.305, 7.735], [3.146, 0.611, 8.523], [6.29, 0.586, 8.578], [3.146, 5.688, 8.619], [6.291, 5.667, 8.639], [3.146, 2.572, 8.624], [6.29, 7.622, 8.651], [0.001, 2.554, 8.664], [3.148, 7.65, 8.668], [3.148, 10.253, 10.266], [6.29, 10.16, 10.35], [3.147, 5.088, 10.414], [6.293, 5.081, 10.47], [6.29, 8.28, 10.459], [0.003, 3.185, 10.499], [3.152, 8.371, 10.506], [3.145, 3.181, 10.467], [1.588, 5.679, 11.304], [4.706, 5.676, 11.307], [1.566, 0.548, 11.3], [4.724, 0.555, 11.312], [4.737, 7.649, 11.488], [1.563, 7.651, 11.472], [1.593, 2.534, 11.49], [4.7, 2.545, 11.487], [3.13, 9.844, 12.933], [1.872, 4.898, 13.095], [4.424, 4.876, 13.092], [6.276, 0.5, 13.28], [6.303, 3.471, 14.01], [4.984, 7.935, 14.038], [1.3, 7.914, 14.001], [3.123, 2.845, 15.127], [1.26, 5.877, 15.402], [5.009, 5.866, 15.402], [4.487, 10.005, 15.629], [1.78, 9.956, 15.63], [6.287, 1.806, 16.0], [3.144, 5.689, 16.995], [4.355, 8.328, 17.474], [1.774, 8.089, 17.352], [6.322, 4.523, 17.764], [4.48, 1.641, 17.858], [1.798, 1.611, 17.854], [3.123, 3.834, 18.622], [6.238, 7.697, 19.036], [5.174, 10.253, 19.681], [1.47, 9.932, 19.524], [3.252, 6.761, 19.884], [4.808, 3.624, 20.452], [1.131, 3.122, 20.162], [6.467, 5.799, 20.639], [3.266, 9.664, 21.266], [4.456, 1.694, 22.016], [1.599, 1.431, 21.923], [6.397, 8.714, 22.136], [4.676, 5.607, 22.494], [1.815, 5.721, 22.565], [3.398, 7.822, 22.867]]}}, {"contact_face": "(101)", "contact_strains_percent": [6.6, 6.1], "area_angstrom2": 64.1, "formula": "Al32Ga75N68Y9", "electron_barrier_eV": 1.81, "hole_barrier_eV": 2.38, "interface_energy_J_per_m2": 1.13, "rough_electron_barrier_at_the_opposite_face_eV": 1.9, "k_mesh": [4, 4, 1], "largest_force_eV_per_angstrom": 0.077, "relaxation_settled": true, "thickest_mixed_layer_angstrom": 0.0, "contact_atoms": 48, "contact_atoms_over_3.6_angstrom_from_the_semiconductors": 35, "structure_from_the_learned_potential": {"lattice_angstrom": [[6.291, 0.0, 0.0], [0.0, 10.195, 0.0], [-0.037, -5.565, 39.308]], "species": ["Ga", "Ga", "Ga", "Ga", "Y", "Ga", "Ga", "Ga", "Ga", "Ga", "Y", "Y", "Ga", "Ga", "Ga", "Ga", "N", "N", "N", "N", "Ga", "Ga", "N", "N", "Al", "Al", "Al", "Al", "N", "N", "N", "N", "Ga", "N", "N", "Ga", "Ga", "Ga", "Al", "N", "Al", "N", "Al", "N", "Al", "N", "Ga", "N", "Ga", "N", "Ga", "N", "Ga", "N", "Al", "N", "Al", "N", "Al", "N", "Al", "N", "Ga", "N", "Ga", "N", "Ga", "N", "Ga", "N", "Al", "N", "Al", "N", "Al", "N", "Al", "N", "Ga", "N", "Ga", "N", "Ga", "N", "Ga", "N", "Al", "N", "Al", "N", "Al", "N", "Al", "N", "Ga", "N", "Ga", "N", "Ga", "N", "Ga", "N", "Al", "N", "Al", "N", "Al", "N", "Al", "N", "Ga", "N", "Ga", "N", "Ga", "N", "Ga", "N", "Al", "Al", "Al", "Al", "N", "N", "N", "N", "N", "N", "Ga", "N", "Ga", "Ga", "N", "Ga", "Al", "Al", "Al", "N", "N", "N", "Al", "N", "N", "N", "N", "N", "Ga", "Ga", "Ga", "Ga", "Y", "Y", "Ga", "Ga", "Ga", "Ga", "Y", "Ga", "Ga", "Ga", "Ga", "Ga", "Ga", "Ga", "Y", "Ga", "Ga", "Ga", "Ga", "Ga", "Ga", "Ga", "Y", "Ga", "Ga", "Ga", "Ga", "Ga", "Ga", "Y", "Ga", "Ga", "Ga", "Ga"], "cartesian_positions_angstrom": [[4.382, 9.444, -14.811], [1.905, 9.45, -14.812], [1.841, 2.664, -14.456], [4.451, 2.633, -14.465], [-0.004, 5.836, -14.686], [3.157, 6.985, -14.123], [0.009, 0.579, -13.722], [5.074, 7.919, -12.796], [1.234, 7.912, -12.803], [6.285, 3.287, -12.656], [3.139, 4.886, -11.912], [3.148, 10.152, -11.874], [0.002, 0.213, -11.322], [-0.003, 5.543, -11.482], [1.76, 2.557, -10.511], [4.534, 2.56, -10.513], [4.706, 0.616, -10.361], [1.59, 0.614, -10.363], [1.6, 5.726, -10.417], [4.686, 5.721, -10.417], [4.426, 7.66, -10.399], [1.858, 7.665, -10.402], [1.566, 3.212, -8.682], [4.723, 3.211, -8.682], [1.567, 5.103, -8.633], [4.724, 5.101, -8.632], [4.719, 10.218, -8.584], [1.574, 10.218, -8.584], [4.72, 8.322, -8.623], [1.569, 8.322, -8.624], [3.146, 0.592, -7.699], [3.145, 5.679, -7.726], [6.291, 2.54, -7.748], [-0.001, 5.671, -7.722], [6.291, 0.583, -7.697], [-0.001, 7.624, -7.727], [3.145, 2.554, -7.727], [3.145, 7.637, -7.681], [3.146, 0.018, -5.883], [3.145, 8.318, -5.898], [3.146, 5.105, -5.895], [3.145, 3.213, -5.92], [0.001, 0.008, -5.886], [-0.0, 8.306, -5.918], [0.001, 5.102, -5.897], [-0.0, 3.208, -5.928], [1.573, 7.647, -4.994], [1.573, 5.681, -4.994], [1.573, 2.55, -4.994], [1.573, 0.584, -4.994], [4.718, 7.647, -4.994], [4.718, 5.681, -4.994], [4.718, 2.55, -4.994], [4.718, 0.584, -4.994], [4.718, 0.012, -3.178], [4.718, 8.314, -3.178], [4.718, 5.109, -3.178], [4.718, 3.217, -3.178], [1.573, 0.012, -3.178], [1.573, 8.314, -3.178], [1.573, 5.109, -3.178], [1.573, 3.217, -3.178], [3.145, 7.647, -2.27], [3.145, 5.681, -2.27], [3.145, 2.55, -2.27], [3.145, 0.584, -2.27], [0.0, 7.647, -2.27], [0.0, 5.681, -2.27], [0.0, 2.55, -2.27], [0.0, 0.584, -2.27], [0.0, 0.012, -0.454], [0.0, 8.314, -0.454], [0.0, 5.109, -0.454], [0.0, 3.217, -0.454], [3.145, 0.012, -0.454], [3.145, 8.314, -0.454], [3.145, 5.109, -0.454], [3.145, 3.217, -0.454], [4.718, 7.647, 0.454], [4.718, 5.681, 0.454], [4.718, 2.55, 0.454], [4.718, 0.584, 0.454], [1.573, 7.647, 0.454], [1.573, 5.681, 0.454], [1.573, 2.55, 0.454], [1.573, 0.584, 0.454], [1.573, 0.012, 2.27], [1.573, 8.314, 2.27], [1.573, 5.109, 2.27], [1.573, 3.217, 2.27], [4.718, 0.012, 2.27], [4.718, 8.314, 2.27], [4.718, 5.109, 2.27], [4.718, 3.217, 2.27], [0.0, 7.647, 3.178], [0.0, 5.681, 3.178], [0.0, 2.55, 3.178], [0.0, 0.584, 3.178], [3.145, 7.647, 3.178], [3.145, 5.681, 3.178], [3.145, 2.55, 3.178], [3.145, 0.584, 3.178], [3.145, 0.012, 4.994], [3.145, 8.314, 4.994], [3.145, 5.109, 4.994], [3.145, 3.217, 4.994], [0.0, 0.012, 4.994], [0.0, 8.314, 4.994], [0.0, 5.109, 4.994], [0.0, 3.217, 4.994], [1.567, 7.654, 5.898], [1.563, 5.691, 5.885], [1.57, 2.548, 5.896], [1.565, 0.584, 5.91], [4.724, 7.655, 5.901], [4.728, 5.692, 5.885], [4.721, 2.548, 5.897], [4.724, 0.584, 5.91], [1.545, 5.108, 7.67], [4.752, 5.109, 7.671], [4.743, 10.214, 7.72], [1.546, 10.216, 7.72], [1.56, 3.213, 7.733], [1.553, 8.321, 7.745], [4.732, 3.214, 7.732], [4.739, 8.319, 7.751], [3.148, 5.713, 8.466], [3.144, 0.594, 8.567], [3.143, 7.661, 8.588], [0.004, 5.68, 8.639], [3.146, 2.548, 8.605], [0.0, 2.531, 8.657], [6.288, 0.564, 8.702], [6.296, 7.645, 8.68], [3.146, 5.129, 10.182], [3.142, 10.208, 10.326], [0.013, 5.095, 10.482], [3.141, 8.315, 10.463], [3.147, 3.26, 10.452], [6.287, 3.197, 10.499], [6.285, 10.222, 10.59], [6.298, 8.307, 10.623], [4.652, 5.671, 11.226], [1.66, 5.664, 11.238], [1.656, 0.594, 11.342], [4.618, 0.581, 11.351], [4.68, 7.57, 11.339], [1.616, 7.579, 11.42], [4.706, 2.528, 11.383], [1.578, 2.55, 11.395], [3.184, 5.008, 12.891], [3.077, 0.463, 13.193], [2.881, 7.665, 14.134], [1.183, 3.093, 13.942], [4.962, 2.948, 13.941], [1.592, 5.334, 15.313], [-0.042, 8.281, 15.514], [4.049, 4.424, 15.785], [4.408, 1.391, 16.031], [-0.034, 0.746, 14.322], [3.062, 9.176, 16.149], [6.05, 5.463, 16.993], [1.446, 3.388, 17.598], [5.142, 2.924, 17.907], [3.104, 6.41, 17.863], [1.227, 9.639, 17.898], [4.876, 9.532, 17.933], [1.802, 1.459, 16.016], [6.249, 7.313, 18.594], [3.174, 3.504, 19.43], [4.293, 0.679, 19.92], [1.739, 1.008, 19.755], [6.295, 4.664, 20.141], [4.393, 7.722, 20.274], [1.809, 7.722, 20.281], [3.11, 5.378, 21.045], [6.186, 1.391, 21.45], [1.297, 9.302, 22.135], [4.988, 9.104, 22.26], [3.045, 2.159, 22.208], [1.24, 6.143, 22.623], [4.978, 6.091, 22.616], [6.242, 3.388, 22.908], [3.097, 9.55, 23.904]]}, "structure_relaxed_in_r2scan": {"lattice_angstrom": [[6.291, 0.0, 0.0], [0.0, 10.195, 0.0], [-0.07, -5.673, 39.374]], "species": ["Ga", "Ga", "Ga", "Ga", "Y", "Ga", "Ga", "Ga", "Ga", "Ga", "Y", "Y", "Ga", "Ga", "Ga", "Ga", "N", "N", "N", "N", "Ga", "Ga", "N", "N", "Al", "Al", "Al", "Al", "N", "N", "N", "N", "Ga", "N", "N", "Ga", "Ga", "Ga", "Al", "N", "Al", "N", "Al", "N", "Al", "N", "Ga", "N", "Ga", "N", "Ga", "N", "Ga", "N", "Al", "N", "Al", "N", "Al", "N", "Al", "N", "Ga", "N", "Ga", "N", "Ga", "N", "Ga", "N", "Al", "N", "Al", "N", "Al", "N", "Al", "N", "Ga", "N", "Ga", "N", "Ga", "N", "Ga", "N", "Al", "N", "Al", "N", "Al", "N", "Al", "N", "Ga", "N", "Ga", "N", "Ga", "N", "Ga", "N", "Al", "N", "Al", "N", "Al", "N", "Al", "N", "Ga", "N", "Ga", "N", "Ga", "N", "Ga", "N", "Al", "Al", "Al", "Al", "N", "N", "N", "N", "N", "N", "Ga", "N", "Ga", "Ga", "N", "Ga", "Al", "Al", "Al", "N", "N", "N", "Al", "N", "N", "N", "N", "N", "Ga", "Ga", "Ga", "Ga", "Y", "Y", "Ga", "Ga", "Ga", "Ga", "Y", "Ga", "Ga", "Ga", "Ga", "Ga", "Ga", "Ga", "Y", "Ga", "Ga", "Ga", "Ga", "Ga", "Ga", "Ga", "Y", "Ga", "Ga", "Ga", "Ga", "Ga", "Ga", "Y", "Ga", "Ga", "Ga", "Ga"], "cartesian_positions_angstrom": [[4.403, 9.576, -14.816], [1.876, 9.551, -14.813], [1.866, 2.797, -14.561], [4.44, 2.756, -14.568], [0.002, 5.923, -14.716], [3.176, 7.015, -14.102], [0.009, 0.651, -13.643], [5.093, 7.941, -12.805], [1.241, 7.898, -12.814], [6.291, 3.233, -12.707], [3.143, 4.906, -11.927], [3.143, 10.112, -11.848], [-0.005, 0.162, -11.289], [0.0, 5.537, -11.509], [1.742, 2.551, -10.52], [4.54, 2.553, -10.517], [4.69, 0.626, -10.339], [1.593, 0.622, -10.342], [1.599, 5.723, -10.419], [4.692, 5.725, -10.422], [4.404, 7.674, -10.416], [1.889, 7.671, -10.414], [1.568, 3.215, -8.679], [4.723, 3.217, -8.677], [1.568, 5.111, -8.647], [4.722, 5.112, -8.648], [4.713, 10.212, -8.579], [1.576, 10.212, -8.58], [4.728, 8.321, -8.607], [1.562, 8.32, -8.607], [3.144, 0.598, -7.681], [3.145, 5.682, -7.72], [6.29, 2.542, -7.757], [-0.0, 5.672, -7.716], [6.29, 0.589, -7.687], [-0.0, 7.627, -7.732], [3.145, 2.554, -7.737], [3.145, 7.643, -7.698], [3.145, 0.014, -5.887], [3.145, 8.314, -5.892], [3.146, 5.109, -5.908], [3.145, 3.214, -5.915], [-0.0, 0.006, -5.892], [0.0, 8.305, -5.904], [-0.0, 5.103, -5.908], [0.0, 3.208, -5.921], [1.573, 7.647, -4.994], [1.573, 5.681, -4.994], [1.573, 2.55, -4.994], [1.573, 0.584, -4.994], [4.718, 7.647, -4.994], [4.718, 5.681, -4.994], [4.718, 2.55, -4.994], [4.718, 0.584, -4.994], [4.718, 0.012, -3.178], [4.718, 8.314, -3.178], [4.718, 5.109, -3.178], [4.718, 3.217, -3.178], [1.573, 0.012, -3.178], [1.573, 8.314, -3.178], [1.573, 5.109, -3.178], [1.573, 3.217, -3.178], [3.145, 7.647, -2.27], [3.145, 5.681, -2.27], [3.145, 2.55, -2.27], [3.145, 0.584, -2.27], [0.0, 7.647, -2.27], [0.0, 5.681, -2.27], [0.0, 2.55, -2.27], [0.0, 0.584, -2.27], [0.0, 0.012, -0.454], [0.0, 8.314, -0.454], [0.0, 5.109, -0.454], [0.0, 3.217, -0.454], [3.145, 0.012, -0.454], [3.145, 8.314, -0.454], [3.145, 5.109, -0.454], [3.145, 3.217, -0.454], [4.718, 7.647, 0.454], [4.718, 5.681, 0.454], [4.718, 2.55, 0.454], [4.718, 0.584, 0.454], [1.573, 7.647, 0.454], [1.573, 5.681, 0.454], [1.573, 2.55, 0.454], [1.573, 0.584, 0.454], [1.573, 0.012, 2.27], [1.573, 8.314, 2.27], [1.573, 5.109, 2.27], [1.573, 3.217, 2.27], [4.718, 0.012, 2.27], [4.718, 8.314, 2.27], [4.718, 5.109, 2.27], [4.718, 3.217, 2.27], [0.0, 7.647, 3.178], [0.0, 5.681, 3.178], [0.0, 2.55, 3.178], [0.0, 0.584, 3.178], [3.145, 7.647, 3.178], [3.145, 5.681, 3.178], [3.145, 2.55, 3.178], [3.145, 0.584, 3.178], [3.145, 0.012, 4.994], [3.145, 8.314, 4.994], [3.145, 5.109, 4.994], [3.145, 3.217, 4.994], [0.0, 0.012, 4.994], [0.0, 8.314, 4.994], [0.0, 5.109, 4.994], [0.0, 3.217, 4.994], [1.566, 7.654, 5.912], [1.563, 5.693, 5.874], [1.571, 2.549, 5.908], [1.566, 0.588, 5.9], [4.724, 7.655, 5.913], [4.728, 5.693, 5.876], [4.72, 2.549, 5.909], [4.725, 0.588, 5.9], [1.541, 5.115, 7.671], [4.751, 5.115, 7.673], [4.742, 10.218, 7.721], [1.546, 10.22, 7.72], [1.562, 3.218, 7.732], [1.55, 8.324, 7.744], [4.728, 3.218, 7.732], [4.74, 8.322, 7.746], [3.146, 5.727, 8.444], [3.143, 0.608, 8.551], [3.143, 7.672, 8.607], [0.002, 5.688, 8.62], [3.145, 2.56, 8.635], [0.0, 2.535, 8.673], [6.289, 0.572, 8.681], [6.293, 7.648, 8.707], [3.142, 5.154, 10.167], [3.141, 10.215, 10.318], [0.007, 5.104, 10.483], [3.139, 8.326, 10.453], [3.145, 3.281, 10.464], [6.29, 3.204, 10.493], [6.287, 10.224, 10.587], [6.292, 8.308, 10.608], [4.648, 5.686, 11.19], [1.652, 5.687, 11.201], [1.657, 0.602, 11.319], [4.623, 0.596, 11.317], [4.67, 7.582, 11.396], [1.616, 7.59, 11.441], [4.717, 2.544, 11.42], [1.571, 2.554, 11.43], [3.174, 4.925, 12.823], [3.124, 0.402, 13.17], [2.94, 7.601, 14.131], [1.264, 3.0, 13.963], [4.977, 2.938, 13.955], [1.766, 5.139, 15.376], [-0.053, 8.21, 15.443], [4.372, 4.861, 15.536], [4.424, 1.387, 16.037], [-0.038, 0.694, 14.274], [3.067, 9.162, 16.151], [6.259, 5.444, 17.037], [1.206, 3.079, 17.775], [4.9, 3.163, 17.762], [3.11, 6.405, 17.817], [1.283, 9.568, 17.97], [4.861, 9.55, 17.966], [1.782, 1.386, 16.017], [6.233, 7.344, 18.59], [3.064, 3.523, 19.401], [4.341, 0.912, 19.851], [1.747, 0.944, 19.854], [6.263, 4.585, 20.137], [4.392, 7.68, 20.305], [1.781, 7.691, 20.299], [3.08, 5.376, 21.022], [6.18, 1.376, 21.48], [1.252, 9.226, 22.196], [4.934, 9.123, 22.265], [3.071, 2.233, 22.298], [1.228, 6.121, 22.612], [4.968, 6.091, 22.593], [6.212, 3.363, 22.936], [3.07, 9.579, 23.846]]}}], "notes_on_the_results": {"notes": ["in each cell part of the thin contact has sheared or left its crystal's sites, and the interface energy includes what that gained", "the search could add or remove atoms at the chemical potentials given, as if from a reservoir, and the interface energy includes what that gained; had the two crystals been their only source, with pure elements left over or the alloy's proportions shifted, the same cells would give 1.51 J/m², or less if those elements reacted in turn"]}, "run_times": ["structure search with the learned potential PET-MAD, 2 runs (184 to 202 atoms): 546 to 576 s each on 16 vCPUs (AMD EPYC, Intel Xeon).", "r²SCAN relaxation in our DFT code (184 atoms): 251 s on 16 vCPUs (Intel Xeon).", "r²SCAN single point in our DFT code (184 atoms): 2,123 s on 16 vCPUs (Intel Xeon).", "structure search with the learned potential PET-MAD, 2 runs (178 to 184 atoms): 731 to 998 s each on 16 vCPUs (AMD EPYC, Intel Xeon).", "r²SCAN relaxation of a contact's cell in our DFT code (184 atoms): 278 s on 16 vCPUs (Intel Xeon).", "r²SCAN single point of a contact's cell in our DFT code (184 atoms): 438 s on 32 vCPUs (Intel Xeon).", "r²SCAN single point of the bulk semiconductor in our DFT code (4 atoms): 4 s on 16 vCPUs (AMD EPYC).", "r²SCAN single points of the bulk references in our DFT code, 3 runs (2 to 14 atoms): 4 to 7 s each on 8 vCPUs (AMD EPYC).", "r²SCAN single points of the bulk references in our DFT code, 3 runs (1 to 4 atoms): 4 to 7 s each on 16 vCPUs (AMD EPYC)."]}